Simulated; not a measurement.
{"formula": "LaIrPF", "space_group": "P4/nmm", "property": "electric field gradients and quadrupole couplings", "method": {"name": "r²SCAN", "program": "dft", "known_error": "These runs use's own PAW data, which differ from the ground state's."}, "notes": ["The gradients are for atoms at rest. Vzz is the tensor's principal value of largest size. A coupling is the size of eQVzz/h, for the isotope's tabulated quadrupole moment Q (Stone, IAEA, INDC(NDS)-0833, 2021).", "Spin–orbit coupling is left out, which can move the gradients at and beside Ir. In our tests it moved some heavy elements' by next to nothing, and Bi's in Bi₂Se₃ by over half."], "caution": "Some of these results are doubtful; see the notes after them.", "values": {"sites": {"La": {"Vzz_1e21_V_per_m2": -5.82, "asymmetry": 0.0, "isotope": "139La", "quadrupole_coupling_size_MHz": 29.0, "highest_NQR_line_MHz": 6.21}, "Ir": {"Vzz_1e21_V_per_m2": -10.4, "asymmetry": 0.0, "Vzz_axis": "along c", "isotope": "191Ir", "quadrupole_coupling_size_MHz": 205, "highest_NQR_line_MHz": 102}, "P": {"Vzz_1e21_V_per_m2": -4.5, "asymmetry": 0.0}, "F": {"Vzz_1e21_V_per_m2": 1.56, "asymmetry": 0.0}}}, "structure": {"origin_choice": 2, "cell": {"a": 3.949, "c": 8.708}, "sites": [["La", "2c", 0.25, 0.25, 0.3098], ["Ir", "2a", 0.75, 0.25, 0], ["P", "2c", 0.25, 0.25, 0.8458], ["F", "2b", 0.75, 0.25, 0.5]], "relaxed_in": "r²SCAN", "starting_structure": "a calculated one from the Alexandria database"}, "ground_state": {"method": "r²SCAN", "program": "dft", "energy_above_hull_meV_per_atom": 32, "magnetic_order": "none"}, "notes_on_the_results": {"notes": ["By Löwdin's projections in the DFT code, Ir's d orbitals hold 8.01 electrons, and dxy + dx²−y² − (dxz + dyz)/2 − dz² is −0.08, with z along the axis of Vzz. These counts move charge from anions to cations, so they compare only between sites with like neighbours, and to about 0.03 electron. A positive imbalance makes Vzz more positive, but uneven p orbitals, which aren't counted, often outweigh it.", "The gradient at Ir is less sure than the known error says.", "At La, P and F, a coarser mesh of k-points may change the gradient by up to a quarter, or by 0.04 × 10²¹ V/m² where it is small.", "The remaining notes are on the crystal's structure and ground state.", "The ground state's bands, in r²SCAN, touch or overlap only slightly, and that functional can close a real gap."]}, "run_times": {"this_property": ["r²SCAN single point with electric field gradients (8 atoms, 2,890 k-points): 81 s on 4 vCPUs (Intel Xeon).", "r²SCAN single point with electric field gradients on a coarser k-mesh as a check (8 atoms, 1,280 k-points): 48 s on 4 vCPUs (Intel Xeon).", "r²SCAN single point (8 atoms, 648 k-points): 21 s on 4 vCPUs (Intel Xeon).", "Together these used 10 vCPU-minutes."]}}